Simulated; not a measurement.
{"formula": "Ni3PdPt12", "space_group": "P4/mmm", "property": "band gap", "method": {"name": "HSE06, without phonons or spin–orbit coupling", "program": "dft", "known_error": "In our tests HSE06 closed several narrow gaps, of up to 0.3 eV, and an optical one of 0.75 eV. A zero can also be false where the real crystal has a lower symmetry."}, "notes": ["The remaining notes are on the crystal's structure and ground state.", "r²SCAN can give a metal moments that are too large, or that the real one lacks, and can choose the wrong order."], "caution": "The crystal's structure or ground state is in some doubt; see the notes after the results.", "structure": {"cell": {"a": 3.871, "c": 15.498}, "sites": [["Ni", "1a", 0, 0, 0], ["Ni", "2g", 0, 0, 0.2472], ["Pd", "1b", 0, 0, 0.5], ["Pt", "1c", 0.5, 0.5, 0], ["Pt", "1d", 0.5, 0.5, 0.5], ["Pt", "2h", 0.5, 0.5, 0.2468], ["Pt", "4i", 0, 0.5, 0.124], ["Pt", "4i", 0, 0.5, 0.3693]], "relaxed_in": "r²SCAN", "starting_structure": "a calculated one from the Alexandria database"}, "values": {"band_gap_eV": 0.0}, "ground_state": {"method": "r²SCAN", "program": "dft", "energy_above_hull_meV_per_atom": 10, "band_gap_eV": 0.0, "band_gap_with_spin_orbit_eV": 0.0, "magnetic_order": "antiferromagnetic", "kind_of_order_is_decided_in_this_method": false}, "notes_on_the_results": {"notes": ["The remaining notes are on the crystal's structure and ground state.", "The magnetic order is undecided, since the lowest states are too close to rank with confidence."]}, "run_times": {"this_property": ["HSE06 single point with band energies (32 atoms, 9 k-points, bands at 9 k-points, spin-polarised): 19 min on 32 vCPUs (Intel Xeon).", "HSE06 single point (32 atoms, 9 k-points, spin-polarised): 4.5 min on 16 vCPUs (AMD EPYC).", "Together these used 11 vCPU-hours."]}}